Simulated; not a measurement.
{"material": "amorphous Ti₆₂Bi₃₈ oxide", "nominal_atomic_percent": {"Bi": 13.52, "O": 64.41, "Ti": 22.06}, "how_its_cells_were_made": "The learned potential PET-MAD-S 1.6 cooled 6 melts of about 103 atoms (starting temperature 3200 to 3900 K) at 71 to 87 K/ps, with its pressure corrected to DFT's, to 45% of their starting temperature, and then to 300 K in a few ps. VASP, in r²SCAN+rVV10 without spin, then relaxed each glass's atoms and volume at 0 K. Springs kept the hot anions from pairing. So fast a quench leaves more disorder than a real glass has, and the composition may really crystallise or unmix.", "cell": "Number 1 of 6. One cell's values scatter about the glass's.", "atoms_in_the_cell": {"Bi": 14, "O": 65, "Ti": 22}, "structure": {"method": "A learned potential's quench, last relaxed in r²SCAN+rVV10 by our DFT code.", "cubic_cell_side_angstrom": 11.042, "positions_angstrom": {"Bi": [[7.47, 1.39, 9.59], [3.05, 10.55, 9.71], [9.34, 8.34, 5.41], [1.13, 2.13, 8.77], [3.39, 10.93, 5.89], [1.12, 0.46, 2.9], [2.51, 4.11, 2.48], [3.99, 3.89, 6.42], [10.0, 4.1, 10.6], [6.23, 9.44, 7.98], [5.67, 8.82, 4.22], [5.87, 6.69, 1.07], [8.11, 7.34, 9.77], [8.85, 4.12, 4.03]], "O": [[9.65, 6.13, 10.53], [3.27, 1.76, 9.78], [7.94, 7.54, 0.91], [5.05, 6.4, 6.76], [0.95, 6.64, 9.37], [6.04, 3.11, 10.49], [3.72, 10.19, 0.78], [10.08, 10.42, 1.25], [8.4, 8.78, 3.48], [11.01, 1.99, 1.75], [6.55, 2.56, 7.91], [0.01, 7.72, 4.25], [9.31, 0.78, 3.39], [3.56, 6.78, 0.86], [1.41, 0.97, 4.98], [0.93, 6.03, 0.94], [3.74, 8.24, 5.18], [5.66, 10.57, 6.28], [9.82, 10.58, 5.7], [7.12, 8.0, 6.2], [7.47, 5.41, 7.67], [4.49, 10.85, 3.82], [4.01, 9.14, 7.72], [2.02, 0.4, 7.75], [2.55, 4.46, 10.28], [3.54, 6.79, 8.97], [10.89, 1.62, 6.85], [7.52, 1.36, 5.12], [4.7, 4.18, 8.62], [5.58, 1.0, 1.26], [10.23, 5.15, 2.89], [5.82, 8.38, 10.64], [1.79, 8.37, 0.04], [8.66, 5.72, 5.48], [8.82, 3.14, 6.35], [1.3, 9.39, 5.88], [7.55, 0.2, 7.75], [4.29, 3.57, 1.06], [6.82, 4.55, 2.09], [10.78, 4.33, 8.61], [11.04, 4.63, 6.24], [6.18, 4.3, 5.43], [9.89, 8.73, 10.36], [10.47, 7.91, 1.7], [8.42, 3.64, 9.25], [10.46, 2.73, 4.46], [9.65, 1.07, 10.38], [5.54, 2.68, 3.21], [1.88, 6.33, 3.59], [6.66, 5.72, 10.19], [1.18, 0.11, 10.57], [10.74, 10.29, 8.39], [8.06, 2.36, 1.19], [10.04, 6.71, 7.5], [5.63, 10.82, 9.8], [7.47, 10.16, 1.05], [6.31, 6.5, 4.1], [5.06, 8.61, 2.12], [2.79, 1.75, 2.48], [1.96, 6.78, 6.55], [2.24, 8.89, 3.01], [2.23, 3.56, 4.61], [4.1, 5.05, 3.48], [2.06, 3.2, 7.23], [4.58, 1.85, 6.17]], "Ti": [[0.25, 6.54, 2.72], [9.24, 4.55, 7.23], [0.53, 5.95, 7.62], [5.74, 10.0, 0.47], [10.56, 10.55, 10.28], [6.55, 4.34, 8.94], [0.1, 7.45, 10.99], [3.64, 7.41, 7.21], [4.03, 3.33, 10.26], [0.88, 2.98, 5.64], [5.77, 4.67, 3.68], [8.82, 8.97, 1.74], [9.35, 1.26, 5.2], [0.38, 10.77, 6.8], [9.45, 1.14, 1.59], [2.55, 6.31, 10.37], [4.54, 1.21, 2.72], [3.12, 8.56, 1.49], [6.29, 2.91, 1.34], [6.43, 1.3, 6.54], [1.89, 7.88, 4.71], [6.78, 6.18, 5.96]]}}, "density": {"method": "The volume that VASP's r²SCAN+rVV10 gave after the learned potential's quench.", "known_error": "It was 4% from the measured density (root mean square) in 45 oxide glasses and dense films.", "g_per_cm3": 6.19}, "thermal_conductivity": {"method": "Calculated by the harmonic theory of Allen and Feldman, in r²SCAN+rVV10 without spin, by our plane-wave PAW DFT code. That relaxed the cell's atoms again at its volume, to 0.003 eV/Å, and found its force constants by perturbation theory, at 500 eV and Γ. They were interpolated to 4×4×4 wavevectors, with the long-ranged forces of the Born charges. A mode's diffusivity sums its couplings to the others by the heat flux, and we gave that sum's delta function a Gaussian's standard deviation of 1 meV, which is four spacings of the lower half of the modes. The modes have Bose–Einstein statistics, and the structure is frozen at every temperature. Anharmonicity, the long free paths of sound waves, any electrons' heat and a film's interfaces are left out.", "known_error": "It usually reads low, and it failed its check on films. For about 55 bulk oxide glasses at room temperature, it gave a median 0.8 of the measured value, and 0.65 to 1.1 for eight in ten. About a quarter of those were measured as diffusivities, which we multiplied by our own heat capacities. For 19 oxide and nitride films the median was 0.8 too, but that range was 0.5 to 1.6, and it predicted the changes between one laboratory's films no better than assuming none. In–Zn and In–Ga–Zn oxides read 0.45 to 0.75, and no oxide of Hf or Zr could be checked. Other temperatures are nearly unchecked, and the cold values can be much lower still, as Si₃N₄'s was at 100 K.", "at_300_k_w_per_m_k": 0.819, "along_x_y_and_z_at_300_k_w_per_m_k": [0.855, 0.765, 0.837], "by_temperature_w_per_m_k": {"100 K": 0.384, "150 K": 0.55, "200 K": 0.671, "250 K": 0.758, "300 K": 0.819, "400 K": 0.896, "500 K": 0.939, "600 K": 0.964}}, "dielectric_response": {"method": "Perturbation theory in r²SCAN+rVV10 by our DFT code, on a shifted 2×2×2 mesh, with the ions' part from the harmonic modes at Γ. One soft mode can dominate that part in a cell.", "known_error": "These weren't themselves checked against measurements. In 356 oxide cells both constants were a median 2% above those of a method in VASP, whose static constant erred by about 25% against measured oxides. That one was 1.6 to 1.8 times too high for five of nine films with much La or Zr, and only 0.4 to 0.6 of the four highest measured constants, those of Nb₂O₅, SrTa₂O₆, LaLuO₃ and a bismuth borate.", "electronic_dielectric_constant": 5.58, "static_dielectric_constant": 42.4, "mean_born_charges_e": {"Bi": 4.58, "O": -2.71, "Ti": 5.1}}, "run_times": ["r²SCAN+rVV10 relaxation, perturbation theory with a field and Allen–Feldman sums in our DFT code (101 atoms): 666 s on 16 vCPUs (AMD EPYC)."]}